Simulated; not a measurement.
{"formula": "Mn5(HAsO4)2(AsO4)2·10H2O", "space_group": "P-1", "property": "electric field gradients and quadrupole couplings", "method": {"name": "r²SCAN+U (U = 1.7 eV on Mn)", "program": "dft", "known_error": "In our tests on 74 crystals, none a known magnet or with a U, 83 quadrupole couplings lay typically 10% from the measured ones, but small ones can be far off, and in four salts with nearly degenerate d orbitals Fe's Mössbauer splittings were mostly 1.6 to 3 times too large."}, "notes": ["The gradients are for atoms at rest. Vzz is the tensor's principal value of largest size. A coupling is the size of eQVzz/h, for the isotope's tabulated quadrupole moment Q (Stone, IAEA, INDC(NDS)-0833, 2021). A site's number counts its element's sites in the structure's order.", "The gradients are those of the magnetic state, whose order, uneven filling of the orbitals or slight distortion can give a site a gradient or an asymmetry that the structure's symmetry forbids. Where it makes a site's atoms differ, the largest is given. An NQR line leaves out the hyperfine field of that order, which would split it.", "Our tests had no ²H. Where water or a CH₃, NH₃ or NH₄ group turns, a measured coupling is an average, and can be far smaller.", "The remaining notes are on the crystal's structure and ground state.", "In our tests on oxides of divalent Mn or Ni, the gap in r²SCAN with a U was mostly too narrow, by up to 1.8 eV.", "r²SCAN+U can choose the wrong magnetic order, or give one to a crystal that really has none."], "caution": "Some of these results are doubtful; see the notes after them.", "structure": {"cell": {"a": 6.781, "b": 7.882, "c": 10.698, "alpha": 81.27, "beta": 81.46, "gamma": 84.21}, "sites": [["Mn", "1a", 0, 0, 0], ["Mn", "2i", 0.1086, 0.6373, 0.5687], ["Mn", "2i", 0.3999, 0.9171, 0.406], ["H", "2i", 0.1062, 0.339, 0.7679], ["H", "2i", 0.0979, 0.4659, 0.1309], ["H", "2i", 0.1272, 0.7614, 0.8522], ["H", "2i", 0.1902, 0.652, 0.979], ["H", "2i", 0.2078, 0.1897, 0.2954], ["H", "2i", 0.2621, 0.472, 0.7746], ["H", "2i", 0.2666, 0.2117, 0.0624], ["H", "2i", 0.3275, 0.4727, 0.1209], ["H", "2i", 0.3562, 0.0199, 0.0996], ["H", "2i", 0.3742, 0.1311, 0.8151], ["H", "2i", 0.4708, 0.727, 0.2156], ["As", "2i", 0.0792, 0.0388, 0.6663], ["As", "2i", 0.4016, 0.3763, 0.3627], ["O", "2i", 0.0227, 0.8291, 0.7013], ["O", "2i", 0.0948, 0.1195, 0.8019], ["O", "2i", 0.1036, 0.8475, 0.4105], ["O", "2i", 0.1248, 0.464, 0.7563], ["O", "2i", 0.167, 0.7695, 0.9351], ["O", "2i", 0.1801, 0.4428, 0.4403], ["O", "2i", 0.2221, 0.4496, 0.073], ["O", "2i", 0.271, 0.0934, 0.0443], ["O", "2i", 0.302, 0.0494, 0.572], ["O", "2i", 0.3555, 0.189, 0.3036], ["O", "2i", 0.4217, 0.6816, 0.5412], ["O", "2i", 0.4842, 0.8518, 0.2136], ["O", "2i", 0.4826, 0.5116, 0.2335]], "relaxed_in": "r²SCAN+U (U = 1.7 eV on Mn)", "starting_structure": "a measured one from the Crystallography Open Database"}, "values": {"sites": {"Mn1": {"Vzz_1e21_V_per_m2": 1.98, "asymmetry": 0.22, "isotope": "55Mn", "quadrupole_coupling_size_MHz": 15.8, "highest_NQR_line_MHz": 4.69}, "Mn2": {"Vzz_1e21_V_per_m2": -1.3, "asymmetry": 0.83, "isotope": "55Mn", "quadrupole_coupling_size_MHz": 10.4, "highest_NQR_line_MHz": 2.83}, "Mn3": {"Vzz_1e21_V_per_m2": 2.97, "asymmetry": 0.63, "isotope": "55Mn", "quadrupole_coupling_size_MHz": 23.7, "highest_NQR_line_MHz": 6.67}, "H1": {"Vzz_1e21_V_per_m2": 2.94, "asymmetry": 0.12, "isotope": "2H", "quadrupole_coupling_size_MHz": 0.203, "highest_NQR_line_MHz": 0.158}, "H2": {"Vzz_1e21_V_per_m2": 3.55, "asymmetry": 0.1, "isotope": "2H", "quadrupole_coupling_size_MHz": 0.245, "highest_NQR_line_MHz": 0.19}, "H3": {"Vzz_1e21_V_per_m2": 3.52, "asymmetry": 0.14, "isotope": "2H", "quadrupole_coupling_size_MHz": 0.243, "highest_NQR_line_MHz": 0.191}, "H4": {"Vzz_1e21_V_per_m2": 3.3, "asymmetry": 0.13, "isotope": "2H", "quadrupole_coupling_size_MHz": 0.228, "highest_NQR_line_MHz": 0.179}, "H5": {"Vzz_1e21_V_per_m2": 2.2, "asymmetry": 0.19, "isotope": "2H", "quadrupole_coupling_size_MHz": 0.152, "highest_NQR_line_MHz": 0.121}, "H6": {"Vzz_1e21_V_per_m2": 3.06, "asymmetry": 0.14, "isotope": "2H", "quadrupole_coupling_size_MHz": 0.212, "highest_NQR_line_MHz": 0.166}, "H7": {"Vzz_1e21_V_per_m2": 3.52, "asymmetry": 0.12, "isotope": "2H", "quadrupole_coupling_size_MHz": 0.243, "highest_NQR_line_MHz": 0.19}, "H8": {"Vzz_1e21_V_per_m2": 3.24, "asymmetry": 0.11, "isotope": "2H", "quadrupole_coupling_size_MHz": 0.224, "highest_NQR_line_MHz": 0.174}, "H9": {"Vzz_1e21_V_per_m2": 3.67, "asymmetry": 0.12, "isotope": "2H", "quadrupole_coupling_size_MHz": 0.253, "highest_NQR_line_MHz": 0.198}, "H10": {"Vzz_1e21_V_per_m2": 3.48, "asymmetry": 0.13, "isotope": "2H", "quadrupole_coupling_size_MHz": 0.241, "highest_NQR_line_MHz": 0.188}, "H11": {"Vzz_1e21_V_per_m2": 2.92, "asymmetry": 0.13, "isotope": "2H", "quadrupole_coupling_size_MHz": 0.202, "highest_NQR_line_MHz": 0.158}, "As1": {"Vzz_1e21_V_per_m2": -1.87, "asymmetry": 0.83, "Vzz_axis": "towards a neighbouring O", "isotope": "75As", "quadrupole_coupling_size_MHz": 14.1, "highest_NQR_line_MHz": 7.82}, "As2": {"Vzz_1e21_V_per_m2": 10.1, "asymmetry": 0.28, "Vzz_axis": "towards a neighbouring O", "isotope": "75As", "quadrupole_coupling_size_MHz": 75.7, "highest_NQR_line_MHz": 38.3}, "O1": {"Vzz_1e21_V_per_m2": 12.4, "asymmetry": 0.1, "isotope": "17O", "quadrupole_coupling_size_MHz": 7.66, "highest_NQR_line_MHz": 2.29}, "O2": {"Vzz_1e21_V_per_m2": 12.8, "asymmetry": 0.22, "isotope": "17O", "quadrupole_coupling_size_MHz": 7.93, "highest_NQR_line_MHz": 2.36}, "O3": {"Vzz_1e21_V_per_m2": 13.0, "asymmetry": 0.35, "isotope": "17O", "quadrupole_coupling_size_MHz": 8.04, "highest_NQR_line_MHz": 2.36}, "O4": {"Vzz_1e21_V_per_m2": -11.6, "asymmetry": 0.84, "isotope": "17O", "quadrupole_coupling_size_MHz": 7.15, "highest_NQR_line_MHz": 1.94}, "O5": {"Vzz_1e21_V_per_m2": -13.8, "asymmetry": 0.72, "isotope": "17O", "quadrupole_coupling_size_MHz": 8.52, "highest_NQR_line_MHz": 2.36}, "O6": {"Vzz_1e21_V_per_m2": 13.3, "asymmetry": 0.37, "isotope": "17O", "quadrupole_coupling_size_MHz": 8.22, "highest_NQR_line_MHz": 2.41}, "O7": {"Vzz_1e21_V_per_m2": -12.0, "asymmetry": 0.96, "isotope": "17O", "quadrupole_coupling_size_MHz": 7.41, "highest_NQR_line_MHz": 1.97}, "O8": {"Vzz_1e21_V_per_m2": -14.3, "asymmetry": 0.74, "isotope": "17O", "quadrupole_coupling_size_MHz": 8.86, "highest_NQR_line_MHz": 2.44}, "O9": {"Vzz_1e21_V_per_m2": 13.3, "asymmetry": 0.23, "isotope": "17O", "quadrupole_coupling_size_MHz": 8.26, "highest_NQR_line_MHz": 2.45}, "O10": {"Vzz_1e21_V_per_m2": -12.2, "asymmetry": 0.91, "isotope": "17O", "quadrupole_coupling_size_MHz": 7.58, "highest_NQR_line_MHz": 2.03}, "O11": {"Vzz_1e21_V_per_m2": 13.6, "asymmetry": 0.21, "isotope": "17O", "quadrupole_coupling_size_MHz": 8.44, "highest_NQR_line_MHz": 2.51}, "O12": {"Vzz_1e21_V_per_m2": -11.8, "asymmetry": 0.87, "isotope": "17O", "quadrupole_coupling_size_MHz": 7.3, "highest_NQR_line_MHz": 1.97}, "O13": {"Vzz_1e21_V_per_m2": 13.3, "asymmetry": 0.07, "isotope": "17O", "quadrupole_coupling_size_MHz": 8.25, "highest_NQR_line_MHz": 2.47}}}, "ground_state": {"method": "r²SCAN+U", "program": "dft", "energy_above_hull_meV_per_atom": 1, "magnetic_order": "ferrimagnetic", "kind_of_order_is_decided_in_this_method": false}, "notes_on_the_results": {"notes": ["By Löwdin's projections, As1's p orbital along the axis of Vzz holds 0.67 electrons, and the two across it 0.67 each on average; As2's p orbital along the axis of Vzz holds 0.66 electrons, and the two across it 0.66 each on average. These counts move charge from anions to cations, so they compare only between sites with like neighbours, and to about 0.03 electron. In our tests an imbalance of under 0.2 electron followed the gradient poorly.", "Where the asymmetry is near 1, Vzz's sign and axis say little.", "The remaining notes are on the crystal's structure and ground state.", "The magnetic order is undecided, since the lowest states are too close to rank with confidence.", "The gap depends on the order: in r²SCAN+U and on the same k-points, another state, with opposed spins and no net moment, has a gap that is 0.14 eV wider."]}, "run_times": {"this_property": ["r²SCAN+U single point with electric field gradients (57 atoms, 96 k-points, spin-polarised): 4.1 min on 16 vCPUs (AMD EPYC).", "r²SCAN+U single point (57 atoms, 96 k-points, spin-polarised): 9.2 min on 16 vCPUs (AMD EPYC).", "Together these used 3.6 vCPU-hours."]}}